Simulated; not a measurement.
{"formula": "LiMg2RuH7", "space_group": "P6_3/mmc", "property": "Seebeck coefficient against doping and temperature", "of": {"carriers": "electrons"}, "method": {"name": "Boltzmann equation at a constant relaxation time, on HSE06's bands with spin–orbit coupling", "program": "The DFT code and BoltzTraP2 26.3.1", "known_error": "In our only tests with gaps over 1 eV in r²SCAN, on three oxides and TiCoSb, whose gaps reach 2.2 eV, it fell short of all 14 measured coefficients, typically by a third. Our tests had bands that were fitted to HSE06's levels at fewer k-points. Our checks add no k-points between the lines that a note describes, so a value can occasionally be off by several times what they show, above all where many bands cross near an edge, as in a supercell."}, "notes": ["Each mass is that of one parabolic band with as many electrons and the same conductivity or Seebeck coefficient.", "The values without an axis are for grains of all orientations side by side.", "While one sign of carrier conducts, the coefficient depends on how the relaxation time changes with energy, and not on its length. The second set of values has scattering in proportion to the density of states, which in doped crystals missed measurements by more, nearly always falling short, and sometimes had the wrong sign.", "Doping only moves the Fermi level in the static crystal's bands, which is crude at 10²¹ per cm³. Phonon drag and polarons are left out, and whether the crystal can be so doped or so heated isn't calculated.", "The remaining notes are on the crystal's structure and ground state.", "The gap in r²SCAN is typically 20 to 30% too narrow, by our tests."], "caution": "Some of these results are doubtful; see the notes after them.", "structure": {"cell": {"a": 4.676, "c": 10.605}, "sites": [["Li", "2b", 0, 0, 0.25], ["Mg", "4f", "1/3", "2/3", 0.0755], ["Ru", "2a", 0, 0, 0], ["H", "2c", "1/3", "2/3", 0.25], ["H", "12k", 0.1658, 0.3316, 0.5951]], "relaxed_in": "r²SCAN", "starting_structure": "a measured one, of the deuterated compound, from the Crystallography Open Database"}, "values": {"net_doping_per_cm3": [1e+18, 1e+19, 1e+20, 1e+21], "seebeck_coefficient_microvolt_per_K": {"300 K": [-579, -382, -192, -61], "600 K": [-672, -474, -279, -115], "900 K": [-729, -531, -335, -156]}, "seebeck_coefficient_with_scattering_by_density_of_states_microvolt_per_K": {"300 K": [-537, -340, -154, -19], "600 K": [-617, -419, -224, -55], "900 K": [-667, -468, -272, -96]}, "seebeck_coefficient_by_axis_microvolt_per_K": {"a": {"300 K": [-578, -381, -191, -58], "600 K": [-668, -470, -275, -109], "900 K": [-723, -525, -328, -149]}, "c": {"300 K": [-582, -385, -196, -72], "600 K": [-684, -486, -292, -133], "900 K": [-748, -549, -353, -175]}}, "conductivity_over_relaxation_time_1e18_per_ohm_m_s": {"300 K": [0.033, 0.33, 3.3, 30], "600 K": [0.031, 0.31, 3.1, 28], "900 K": [0.029, 0.29, 2.8, 26]}, "conductivity_over_relaxation_time_by_axis_1e18_per_ohm_m_s": {"a": {"300 K": [0.039, 0.39, 3.8, 34], "600 K": [0.036, 0.36, 3.6, 31], "900 K": [0.032, 0.32, 3.2, 28]}, "c": {"300 K": [0.022, 0.22, 2.2, 22], "600 K": [0.022, 0.22, 2.2, 22], "900 K": [0.021, 0.21, 2.1, 21]}}, "fermi_level_above_the_conduction_band_bottom_eV": {"300 K": [-0.11, -0.05, 0.02, 0.18], "600 K": [-0.27, -0.15, -0.03, 0.15], "900 K": [-0.47, -0.29, -0.1, 0.12]}, "conductivity_mass_in_electron_masses": {"300 K": [0.85, 0.85, 0.86, 0.93], "600 K": [0.9, 0.9, 0.91, 1.0], "900 K": [0.98, 0.98, 0.99, 1.1]}, "seebeck_mass_in_electron_masses": {"300 K": [1.9, 1.9, 1.9, 2.1], "600 K": [2.0, 2.0, 2.0, 2.1], "900 K": [2.1, 2.1, 2.1, 2.1]}, "highest_power_factor_over_relaxation_time_1e10_W_per_m_K2_s": {"300 K": 13, "600 K": 38, "900 K": 63}, "doping_at_that_power_factor_per_cm3": {"300 K": 2e+20, "600 K": 8e+20, "900 K": 1e+21}, "seebeck_coefficient_at_that_power_factor_microvolt_per_K": {"300 K": -140, "600 K": -126, "900 K": -156}, "gap_of_these_bands_eV": 4.52}, "ground_state": {"method": "r²SCAN", "program": "dft", "energy_above_hull_meV_per_atom": 0, "magnetic_order": "none"}, "notes_on_the_results": {"notes": ["HSE06's levels were calculated at every k-point. A rough fit to them, from r²SCAN's bands, served only to choose the first of those k-points.", "The bands have a gap of 4.52 eV, against a gap of 3.51 eV in r²SCAN with spin–orbit coupling.", "Within 0.3 eV of their bottom, the conduction bands have minima at M (3 valleys), at H (2 valleys, 0.18 eV higher) and at H (2 valleys, 0.25 eV higher). Valleys with a barrier of under 15 meV between them count as one. Where two bands cross, the interpolation can make the crossing look like a valley.", "The sums count the calculated bands' states within 1.2 eV of the band edges, with BoltzTraP2's limit on the Fermi function's argument (fd._FD_XMAX) set to 60. For the second set, our script finds the mean squared velocity at each energy in bins of 0.005 meV, on up to eight randomly shifted k-meshes.", "BoltzTraP2 interpolated the bands from 234 k-points that symmetry leaves distinct, and misses further points near the edges by about 1 meV. The crystal's lattice planes lie up to 10.6 Å apart, so each k-point near a band edge was put on a line of 16 across the zone, at right angles to those planes. As a check, the sums were repeated with lines of half as many, and with a Fourier series that is smoother from one line to the next, each time with other random shifts. That changes the given tables of Seebeck coefficients and conductivities by 2% or less, with a coefficient's size taken as at least 86 μV/K and at most 500.", "The highest power factor is sought among the dopings of 10¹⁷ to 10²¹ per cm³ that give the coefficient the carriers' own sign, and leave the Fermi level within 0.5 eV of the gap. At 900 K it is still rising at one of those limits."]}, "run_times": {"this_property": ["r²SCAN+SOC single point with band energies, 6 runs (22 atoms, 75 k-points): from 5 s (bands at 5 k-points) to 18 s (bands at 58 k-points) on 16 vCPUs (Intel Xeon), summing to 59 s.", "Gaussian-process model of a hybrid's correction to the bands, 4 runs: 1 to 2 s each on 4 vCPUs (AMD EPYC), summing to 5 s.", "HSE06+SOC single point with band energies, 3 runs (22 atoms, 32 k-points, light settings): from 2.5 min (bands at 12 k-points) to 7.0 min (bands at 18 k-points) on 16 vCPUs (Intel Xeon), summing to 13 min.", "HSE06+SOC single point with band energies, 3 runs (22 atoms, 32 k-points, light settings): from 5.9 min (bands at 74 k-points) to 19 min (bands at 105 k-points) on 16 vCPUs (Intel Xeon), summing to 32 min.", "BoltzTraP2, band interpolation and Boltzmann transport, 3 runs (22 atoms, 15 bands): from 24 s to 35 s (both of those: 234 irreducible k-points) on 4 vCPUs (AMD EPYC), summing to 94 s.", "BoltzTraP2, band interpolation and search for valleys (22 atoms, 15 bands, 85 irreducible k-points): 3 s on 4 vCPUs (AMD EPYC).", "Together these used 12 vCPU-hours."]}}